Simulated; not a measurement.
{"formula": "Co3VSe2S2", "space_group": "Cmm2", "property": "relaxed structure and formation energy", "method": {"name": "r²SCAN", "program": "dft", "known_error": "On compounds other than oxides and halides in our tests, it missed measured formation enthalpies by 0.06 eV per atom and volumes by 1.6% on average. Its competing phases and elements may have used one too. Put on one zero, their energies agreed within 0.13 meV per atom in nine of ten, but about one magnetic run in fifty ended in another state."}, "notes": ["A learned potential took the relaxation's first steps, and DFT finished it. No distortion of lower symmetry was looked for, except any that an order of spins or orbitals brings, so the crystal may be unstable against one.", "The hull is built from a list of measured and predicted phases of these elements, in the same method. Most of those were relaxed by a learned potential and then loosely by DFT, which in a few left the potential's cell as it was.", "In our tests the cohesive energies of 22 transition metals missed by 0.4 eV per atom on average, and a compound carries its elements' errors in proportion.", "A label such as Co1 counts that element's sites, in the structure's order.", "Our list of phases has no other structure of this formula, so none was compared.", "Its gap is called direct or indirect in the zone of the magnetic cell, which is twice as large as the crystal's primitive cell and folds its bands.", "r²SCAN's large moments can open a gap in a chalcogenide or pnictide of Fe, Co or Ni that is really a metal, as FeSe is, though a real gap may also be over twice as wide.", "r²SCAN can choose the wrong magnetic order, or give one to a crystal that really has none.", "r²SCAN puts the magnetic metals Cr, Fe and Co too low in energy beside many of their compounds, so this crystal's energy above the hull may be too high."], "caution": "Some of these results are doubtful; see the notes after them.", "values": {"formation_energy_eV_per_atom": -0.584, "energy_above_hull_meV_per_atom": 33, "cohesive_energy_eV_per_atom": 4.31, "band_gap_eV": 0.75, "gap_is_direct": false, "least_direct_gap_eV": 0.82, "density_g_per_cm3": 4.77, "volume_Å3_per_atom": 19.57, "magnetic_order": "antiferromagnetic", "kind_of_order_is_decided_in_this_method": true, "net_moment_μB_per_formula_unit": 0.0, "dimensions_of_bonding": 3, "is_polar": true, "nearest_neighbours_Å": {"Co–S": 2.23, "V–S": 2.24, "V–Se": 2.35}, "neighbours": {"Co1": "2 S at 2.25 Å, 2 Se at 2.41 Å and 2 V at 2.68 and 2.69 Å [CoS₂Se₂ tetrahedron]", "Co2": "2 S at 2.23 Å, 2 Se at 2.42 Å and 2 V at 2.71 Å [CoS₂Se₂ tetrahedron, angles 101 to 122°]", "V": "2 S at 2.24 Å, 2 Se at 2.35 Å and 6 Co (1 at 2.68, 1 at 2.69 and 4 at 2.71 Å) [VS₂Se₂ tetrahedron, angles 107 to 114°]", "Se": "1 V at 2.35 Å and 3 Co (1 at 2.41 and 2 at 2.42 Å)", "S": "3 Co (2 at 2.23 and 1 at 2.25 Å) and 1 V at 2.24 Å"}, "shortest_distances_of_other_pairs_Å": {"Co–Co": 3.64}, "lowest_mixture_of_other_formulas": [{"formula": "CoSe", "space_group": "F-43m", "share_of_atoms": 0.5, "formation_energy_eV_per_atom": -0.304, "structure_is_by_analogy": true}, {"formula": "V3S4", "space_group": "C2/m", "share_of_atoms": 0.292, "formation_energy_eV_per_atom": -1.304, "structure_is_from": "the Materials Project"}, {"formula": "CoS", "space_group": "F-43m", "share_of_atoms": 0.167, "formation_energy_eV_per_atom": -0.51, "structure_is_from": "our own calculations"}, {"formula": "Co", "share_of_atoms": 0.042}], "energy_above_that_mixture_meV_per_atom": 33}, "structure": {"cell": {"a": 7.486, "b": 7.789, "c": 5.37}, "sites": [["Co", "2a", 0, 0, 0], ["Co", "4c", 0.25, 0.25, 0.4548], ["V", "2a", 0, 0, 0.5015], ["Se", "4e", 0, 0.253, 0.7416], ["S", "4d", 0.24, 0, 0.2521]], "relaxed_in": "r²SCAN", "before_relaxation": {"source": "a calculated one from the Open Quantum Materials Database", "space_group": "Cmm2", "cell": {"a": 7.42, "b": 7.437, "c": 5.256}, "sites": [["Co", "2a", 0, 0, 0], ["Co", "4c", 0.25, 0.25, 0.4711], ["V", "2a", 0, 0, 0.4934], ["Se", "4e", 0, 0.2622, 0.7452], ["S", "4d", 0.2426, 0, 0.2448]]}}, "notes_on_the_results": {"notes": ["Through its 2 Se and 2 S, each Co shares edges with 2 V, and corners with 8 Co (Co–S/Se–Co 101 to 121°). Through its 2 Se and 2 S, V shares edges with 6 Co.", "The formation energy is relative to ferromagnetic fcc Co (lower in r²SCAN than its usual form), bcc V, trigonal Se and orthorhombic S₈.", "In its magnetic order, a distortion strains the crystal by up to 0.9% and shifts atoms by up to 0.07 Å, which is averaged out in the structure that is given."]}, "run_times": {"relaxation_and_ground_state": ["The learned potential PET-OMat, first guess at the structure, which DFT may not use (8 atoms): 8 s on 4 vCPUs (AMD EPYC).", "r²SCAN single point, 6 runs (8 atoms): from 14 s (288 k-points, light settings) to 35 s (288 k-points, spin-polarised, light settings) on 4 vCPUs (AMD EPYC), summing to 2.8 min.", "r²SCAN single point, 18 runs (spin-polarised): from 10 s to 37 s (both of those: 16 atoms, 144 k-points, light settings) on 16 vCPUs (AMD EPYC), summing to 6.7 min.", "r²SCAN relaxation, 9 runs (spin-polarised): from 15 s (16 atoms, 64 k-points, 5 steps) to 96 s (16 atoms, 72 k-points, 8 steps) on 16 vCPUs (AMD EPYC), summing to 5.9 min.", "r²SCAN single point (16 atoms, 144 k-points, spin-polarised, light settings): 53 s on 16 vCPUs (AMD EPYC).", "r²SCAN single point with band energies, 3 runs (16 atoms, 128 k-points, spin-polarised): from 31 s (bands at 27 k-points) to 74 s (bands at 145 k-points) on 16 vCPUs (AMD EPYC), summing to 2.3 min.", "Together these used 4.4 vCPU-hours."]}}